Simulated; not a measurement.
{"formula": "RuIn3", "space_group": "P4_2/mnm", "property": "surface energy and band edges", "of": {"face": "(0 0 1)", "terminations": ["half a plane of In, with In at 0.20 Å beneath it as cut", "half a plane of In, with RuIn at 1.72 Å beneath it as cut"]}, "method": {"name": "r²SCAN on a slab, with HSE06 for the band edges that are marked so", "program": "dft", "known_error": "In our tests on ten faces, ionisation energies were on average 0.4 eV off in HSE06 and 0.8 in r²SCAN, and up to 1.1 and 1.7 too low (MgO), and seven faces' affinities 0.3 and 0.4 eV off on average, and up to 0.9 and 1.2; the surface energy is untested."}, "notes": ["The band edges given are the crystal's own.", "The surface stress is rough: in our test on one face of a metal, it went from 0.8 to 1.9 N/m with the mesh and the thickness.", "The cut leaves half of one plane on each side, and a face that ends in a whole plane can have very different values.", "The cut breaks 18.2 In–In (3.17 to 3.45 Å) and 10.1 Ru–In (2.69 to 2.78 Å) bonds per nm², for the two new faces together.", "The slab's two sides differ, so its energy and stress are their means, and any pair of numbers is in the order of the terminations.", "The slab is bare and stoichiometric. A learned potential (PET-OMat) chose its cut and starting positions, from which r²SCAN relaxed it, with its middle held. A reconstruction may have been missed.", "The remaining notes are on the crystal's structure and ground state.", "In an intermetallic compound, boride, carbide or silicide of a transition metal, the gap in r²SCAN can be too wide as well as too narrow."], "caution": "Some of these results are doubtful; see the notes after them.", "values": {"mean_surface_energy_J_per_m2": 1.32, "ionisation_energy_eV": [4.06, 4.45], "electron_affinity_eV": [3.67, 4.06], "ionisation_energy_hse06_eV": [3.98, 4.45], "electron_affinity_hse06_eV": [3.42, 3.89], "work_function_eV": [4.05, 4.44], "mean_tensile_surface_stress_averaged_over_directions_N_per_m": 0.7, "outer_atoms_move_out_from_slab_middle_A": [{"In": -0.32}, {"In": -0.15}]}, "structure": {"cell": {"a": 7.022, "c": 7.297}, "sites": [["Ru", "4f", 0.156, 0.156, 0], ["In", "4c", 0, 0.5, 0], ["In", "8j", 0.3448, 0.3448, 0.2636]], "relaxed_in": "r²SCAN", "starting_structure": "a calculated one from the Materials Project", "slab": {"atoms": 96, "thickness_A": 21.9, "surface_cell": {"a": 9.93, "b": 9.93, "gamma": 90.0}}}, "ground_state": {"method": "r²SCAN", "program": "dft", "energy_above_hull_meV_per_atom": 0, "magnetic_order": "none"}, "notes_on_the_results": {"notes": ["The slab has no gap, because its faces have states of their own or charge passes between them. Moments or a larger reconstruction could open a gap and lower the energy.", "The band edges in HSE06 rest on its gap for the crystal, of 0.56 eV. In our tests on eight semiconductors of Ru or Ir, HSE06's gaps were 0.3 eV wider than measured on average, and r²SCAN's were the nearer in six.", "HSE06 was run on a mesh that is coarse for a slab with no gap, so its band edges are less sure.", "Another cut of this face gives 1.29 J/m², as the mean of its two sides."]}, "run_times": {"this_property": ["The learned potential PET-OMat, first guess at the structure, which DFT may not use (16 atoms): 7 s on 4 vCPUs (AMD EPYC).", "The learned potential PET-OMat, screening and relaxations of candidate slabs, 3 runs (at most 128 atoms): from 51 s (1 face) to 8.0 min (13 faces) on 16 vCPUs, summing to 10 min.", "r²SCAN single point, 25 runs: from 11 s (16 atoms, 576 k-points) to 27 min (80 atoms, 36 k-points, cell with vacuum) on 16 vCPUs, summing to 2.1 h.", "r²SCAN single point, 7 runs: from 10 s (16 atoms, 80 k-points) to 2.1 min (32 atoms, 9 k-points, cell with vacuum) on 4 vCPUs (AMD EPYC), summing to 6.1 min.", "r²SCAN single point, 4 runs (cell with vacuum): from 10 min (96 atoms, 36 k-points) to 40 min (160 atoms, 24 k-points) on 32 vCPUs, summing to 79 min.", "r²SCAN relaxation in a fixed cell, 16 runs (cell with vacuum): from 2.9 min (32 atoms, 30 k-points, 4 steps) to 2.2 h (96 atoms, 16 k-points, 3 steps) on 16 vCPUs, summing to 6.6 h.", "r²SCAN relaxation in a fixed cell, 2 runs (160 atoms, cell with vacuum): 58 min (12 k-points, 4 steps) and 62 min (6 k-points, 6 steps) on 32 vCPUs (AMD EPYC).", "HSE06 single point with band energies (16 atoms, 54 k-points, bands at 7 k-points): 5.6 min on 16 vCPUs (AMD EPYC).", "r²SCAN single point with band energies (16 atoms, 54 k-points, bands at 1 k-point): 29 s on 4 vCPUs (AMD EPYC).", "r²SCAN single point with band energies (160 atoms, 24 k-points, bands at 12 k-points, cell with vacuum): 64 min on 32 vCPUs (Intel Xeon).", "HSE06 single point, 3 runs (9 k-points, cell with vacuum): from 6.2 min (32 atoms) to 1.8 h (48 atoms) on 16 vCPUs, summing to 2.1 h.", "HSE06 single point, 2 runs (64 atoms, cell with vacuum): 1.9 h (9 k-points) and 1.9 h (6 k-points) on 32 vCPUs (AMD EPYC).", "Together these used 440 vCPU-hours.", "These runs were for 6 cuts of its faces together."]}}